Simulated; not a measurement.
{"formula": "YHPo", "space_group": "P-6m2", "property": "effective masses", "method": {"name": "r²SCAN without spin–orbit coupling or phonons, as the bare bands' conductivity masses, averaged over each edge's carriers at 300 K", "program": "The DFT code and BoltzTraP2 26.3.1", "known_error": "Without spin–orbit coupling, masses in compounds of Tl, Pb, Bi, Po or At can be far off, and in our tests on two lead chalcogenides were about four times the measured ones or more."}, "notes": ["A carrier's mass is the harmonic mean over directions.", "The distance to the next band is the least at one k-point, among the states within 0.1 eV of the edge.", "Spin–orbit coupling on its heavy atoms can change the masses markedly.", "The remaining notes are on the crystal's structure and ground state.", "Nearly all the compounds of Po from which the hull is built are copies of like elements' compounds, so a missing competing phase is likelier than usual.", "Without spin–orbit coupling, the gap in r²SCAN of a compound of Pb, Bi or Po can be far wider than the real one, as it is in PbTe and Bi₂Te₃.", "With spin–orbit coupling a gap in r²SCAN is usually too narrow, so it needn't be nearer the real one than the gap without."], "caution": "Some of these results are doubtful; see the notes after them.", "values": {"electron_mass_mₑ": 0.53, "electron_masses_by_direction_mₑ": {"in the ab plane": 0.49, "along c": 0.65}, "electron_density_of_states_mass_mₑ": 1.3, "effective_density_of_conduction_states_at_300_K_per_cm3": 3.7e+19, "conduction_bottom_at": "A", "distance_to_the_next_conduction_band_eV": 0.0, "hole_mass_mₑ": 0.28, "hole_masses_by_direction_mₑ": {"in the ab plane": 0.21, "along c": 1.1}, "hole_density_of_states_mass_mₑ": 0.32, "effective_density_of_valence_states_at_300_K_per_cm3": 4.6e+18, "valence_top_at": "A", "distance_to_the_next_valence_band_eV": 0.1}, "structure": {"cell": {"a": 4.071, "c": 4.364}, "sites": [["Y", "1a", 0, 0, 0], ["H", "1c", "1/3", "2/3", 0], ["Po", "1f", "2/3", "1/3", 0.5]], "relaxed_in": "r²SCAN", "starting_structure": "a guess, made by putting other elements into another crystal's structure, with its cell estimated from like compounds, by learned potentials and a fit to DFT's volumes"}, "ground_state": {"method": "r²SCAN", "program": "dft", "energy_above_hull_meV_per_atom": 0, "magnetic_order": "none"}, "notes_on_the_results": {"notes": ["Two bands meet at the conduction bottom, to within 5 meV.", "HSE06 puts the conduction bottom at Γ, so the electrons' masses may differ from these."]}, "run_times": {"this_property": ["r²SCAN single point with band energies, 6 runs (3 atoms, 6×6×6 k-mesh): from 3 s (bands at 3 k-points) to 11 s (bands at 247 k-points) on 4 vCPUs (Intel Xeon), summing to 53 s.", "BoltzTraP2, band interpolation and Boltzmann transport (3 atoms, 5 bands, 517 irreducible k-points): 58 s on 4 vCPUs (Intel Xeon).", "Together these used 7.4 vCPU-minutes."]}}